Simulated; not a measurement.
{"material": "amorphous SiO₂/largely crystalline HfO₂ with an oxide layer of 75% In and 25% V", "family": "dipole layers between amorphous silica and largely crystalline hafnia", "design": {"dopant": "In", "codopant": "V", "share": 25}, "added_cations_1e14_per_cm2": {"In": 5.44, "V": 1.81}, "method": "Learned potentials made this structure. NEP89 quenched the two films, and PET-MAD relaxed them, and then, with every mass set to 25 u, melted the middle of the stack at 5000 K, held it at 3200 K for 4.5 ps, cooled it to 1400 K in 9 ps and then to 100 K, and relaxed it. r²SCAN at 500 eV (PAW, Γ point, dipole correction) then relaxed it for up to 12 steps, towards 0.12 eV/Å. Atoms tagged 0 stayed where the potentials put them, and those tagged 2 moved as one body. The undoped stacks' and crystalline oxides' values were calculated beforehand in the DFT code, with the same PAW files. A threshold shift is the vacuum step of a blank, which is the same stack with a layer of HfO₂, less this stack's.", "check_against_measurements": "This method missed its check: for six elements, differences between mean shifts were 0.32 V off, where 0.25 was allowed and predicting no change gives 0.44. That supports a large change's direction, and not its size. The other quantities are unchecked. No measured shift was compared for In. No measured shift was compared for V.", "limits": "There is no silicon channel, gate metal or fixed charge, and the layer was put at the interface by hand. The potentials have no explicit long-range electrostatics. PET-MAD's energies favour large dipoles more than r²SCAN's do, so it probably exaggerates differences between layers. The slab's free faces can set its gap. The melt's height is fixed by an assumed volume for each oxide, which the added thickness mostly repeats.", "note": "This is one small glass. Its step scatters from glass to glass by 0.6 to 1.2 V, depending on the layer, so only the mean of many is a prediction. A state's shares are as the DFT code divides it among the atoms, and another division would give other shares.", "zero_of_the_shifts": "The blank only adds HfO₂ to HfO₂, which should shift nothing, yet its vacuum step lies 0.26 ± 0.05 V from that of the stack with no layer, for an unknown cause. So the zero of these shifts is unsure by about that much, and those from the blank were mostly more negative than the measured ones. This layer's mean shift is negative from the blank and positive from the stack with no layer, so the calculation doesn't show which way it moves a threshold.", "threshold_shift_of_all_cells_V": {"mean": -0.093, "standard_error": 0.066, "cells": 123, "mean_from_the_stack_with_no_layer": 0.174}, "r2SCAN": {"vacuum_step_hafnia_less_silica_eV": -1.4, "slab_gap_eV": 2.91, "highest_filled_state_shares": {"Si": 0.01, "O": 0.95, "Hf": 0.02, "In": 0.01, "V": 0.01}, "lowest_empty_state_shares": {"Si": 0.0, "O": 0.29, "Hf": 0.05, "In": 0.03, "V": 0.63}, "threshold_shift_V": -0.378, "largest_force_left_eV_per_angstrom": 0.394, "dopants": {"In": {"effective_coordination_number": 4.87, "oxygen_bond_angstrom": 2.14, "share_of_its_oxygens_on_Si": 0.32, "share_of_its_oxygens_on_Hf": 0.68}, "V": {"effective_coordination_number": 4.2, "oxygen_bond_angstrom": 1.743, "share_of_its_oxygens_on_Si": 0.0, "share_of_its_oxygens_on_Hf": 0.78}}, "Si_O_Si_bridges": 43, "oxygens_on_one_Si": 10, "O_O_bonds": 0}, "structure_from_the_learned_potentials": {"cell_angstrom": [10.5, 10.5, 29.0], "elements": "Si O O Si O O O O O O O O O O Si O O O O Si O Si O Si O O O Si O O Si O Si Si O O O O O Si O O Si Si Si Si Si O O O O O O Si Si O O O Si Si Si Si O O O O O O Si Si O O O O O Hf O O Hf Hf O O O Hf Hf O Hf O Hf O O Hf O O O O O O O O O O Hf Hf O Hf O Hf Hf Hf O O Hf O O O O O O O O Hf O O O O O O Hf O O Hf O Hf Hf O Hf O Hf Hf Hf O O O O O O O In O In O V In O In O O V In O O O O O In", "tags": "0110000011001011011111110101001001100110111010111110011011000011000001101222211212122212221112222212212111211111211122111211212112221111222121221111111111111111111111", "positions_angstrom": [[5.218, 5.362, 7.918], [0.488, 8.518, 12.915], [7.901, 3.844, 8.978], [4.324, 3.213, 6.029], [1.137, 1.319, 5.844], [6.629, 0.207, 6.047], [0.399, 10.289, 7.999], [4.559, 6.758, 7.359], [2.29, 3.095, 10.375], [0.712, 8.405, 15.595], [2.836, 3.386, 5.387], [2.194, 7.564, 6.575], [0.548, 8.526, 10.212], [7.838, 1.337, 8.164], [1.846, 2.143, 9.156], [8.353, 6.525, 9.376], [4.456, 1.588, 6.158], [8.762, 9.154, 9.189], [6.345, 7.975, 10.002], [5.785, 2.487, 11.766], [5.343, 5.527, 9.514], [3.993, 10.211, 9.218], [2.841, 0.86, 9.163], [5.821, 4.507, 13.931], [0.028, 6.51, 5.426], [10.14, 0.032, 11.571], [10.154, 7.907, 7.58], [10.22, 8.923, 11.597], [5.563, 3.87, 5.153], [4.366, 4.037, 7.451], [9.972, 1.489, 10.916], [4.326, 9.26, 6.206], [7.028, 4.199, 5.854], [8.99, 5.067, 9.021], [8.659, 8.268, 11.506], [3.38, 8.829, 8.571], [7.637, 2.713, 6.063], [4.55, 9.98, 10.712], [4.267, 2.97, 11.978], [1.472, 2.885, 6.123], [1.722, 0.524, 14.857], [6.09, 8.824, 12.741], [5.113, 10.016, 12.252], [0.607, 7.782, 6.256], [3.373, 6.112, 12.664], [0.201, 0.11, 6.377], [7.976, 7.965, 9.969], [6.694, 6.156, 11.755], [9.616, 3.618, 14.278], [5.856, 0.994, 12.407], [2.166, 2.515, 13.196], [1.792, 2.91, 7.715], [9.182, 0.542, 6.066], [5.597, 6.642, 10.682], [7.544, 2.345, 9.397], [9.522, 5.233, 7.476], [6.102, 2.439, 10.173], [0.338, 1.717, 9.597], [10.381, 8.952, 8.812], [7.81, 1.194, 6.562], [5.103, 0.162, 6.599], [3.623, 8.076, 7.145], [9.917, 4.669, 10.278], [8.425, 1.784, 10.63], [5.194, 0.178, 8.207], [0.514, 9.245, 5.542], [6.644, 5.122, 7.15], [0.252, 3.848, 5.65], [9.777, 5.136, 5.889], [2.694, 3.381, 11.902], [0.395, 2.621, 16.033], [8.309, 4.967, 5.167], [9.435, 0.416, 14.673], [5.628, 8.548, 22.023], [5.629, 5.829, 21.838], [2.131, 7.084, 23.42], [2.13, 5.83, 21.838], [5.717, 5.104, 17.414], [9.081, 9.207, 19.122], [5.626, 1.828, 23.412], [9.833, 7.244, 19.545], [3.876, 0.535, 23.776], [0.631, 4.705, 20.173], [7.377, 9.666, 22.308], [0.378, 4.421, 22.326], [2.125, 3.303, 22.03], [0.165, 1.858, 14.152], [7.374, 2.975, 23.846], [9.125, 1.828, 23.414], [9.127, 3.306, 22.033], [3.684, 8.874, 16.112], [2.419, 3.537, 19.478], [7.625, 6.261, 18.555], [7.377, 8.23, 23.842], [2.121, 0.58, 21.825], [9.132, 5.834, 21.844], [9.124, 0.581, 21.825], [2.13, 8.55, 22.022], [8.36, 8.366, 17.375], [0.375, 2.975, 23.847], [5.626, 0.577, 21.824], [8.587, 7.87, 14.842], [3.877, 4.418, 22.318], [2.01, 0.408, 19.757], [2.514, 7.058, 13.644], [5.736, 5.58, 19.435], [3.879, 8.232, 23.841], [7.327, 6.659, 16.612], [4.841, 3.265, 17.049], [9.53, 9.386, 15.928], [3.601, 1.808, 19.833], [9.865, 4.344, 17.887], [5.628, 7.082, 23.421], [0.742, 5.397, 15.664], [7.389, 4.5, 20.238], [2.333, 10.084, 17.998], [7.374, 0.534, 23.781], [3.881, 5.787, 23.793], [5.15, 7.374, 19.034], [3.567, 1.832, 16.322], [8.624, 5.319, 15.995], [3.878, 9.666, 22.304], [4.004, 4.623, 20.203], [2.352, 4.96, 12.097], [7.379, 5.787, 23.798], [1.17, 1.995, 18.919], [9.129, 8.553, 22.03], [6.184, 8.157, 15.751], [9.11, 5.301, 19.508], [5.628, 3.302, 22.027], [0.386, 5.787, 23.802], [2.124, 1.828, 23.413], [3.103, 3.938, 17.756], [5.495, 0.648, 19.588], [3.686, 8.52, 18.323], [5.358, 3.392, 15.024], [0.379, 9.668, 22.306], [0.373, 0.533, 23.782], [9.131, 7.085, 23.427], [7.417, 7.327, 13.264], [7.377, 4.42, 22.324], [3.851, 9.726, 20.1], [3.875, 2.976, 23.842], [0.382, 8.231, 23.84], [0.412, 9.644, 20.202], [2.379, 7.168, 18.621], [5.833, 2.165, 18.393], [7.349, 9.987, 19.974], [3.728, 1.502, 14.315], [5.535, 0.312, 15.122], [1.26, 6.89, 20.186], [6.686, 5.789, 14.47], [10.045, 4.333, 16.125], [9.288, 4.32, 12.245], [9.926, 10.316, 17.691], [0.183, 6.852, 14.256], [4.463, 5.23, 13.452], [3.755, 10.153, 13.192], [5.287, 9.55, 16.14], [1.63, 1.237, 16.914], [6.609, 3.592, 12.711], [9.201, 6.18, 12.989], [5.367, 9.964, 17.86], [4.159, 6.89, 11.436], [10.318, 2.474, 12.144], [2.294, 9.044, 14.33]]}, "structure_after_r2SCAN": {"cell_angstrom": [10.5, 10.5, 29.0], "elements": "Si O O Si O O O O O O O O O O Si O O O O Si O Si O Si O O O Si O O Si O Si Si O O O O O Si O O Si Si Si Si Si O O O O O O Si Si O O O Si Si Si Si O O O O O O Si Si O O O O O Hf O O Hf Hf O O O Hf Hf O Hf O Hf O O Hf O O O O O O O O O O Hf Hf O Hf O Hf Hf Hf O O Hf O O O O O O O O Hf O O O O O O Hf O O Hf O Hf Hf O Hf O Hf Hf Hf O O O O O O O In O In O V In O In O O V In O O O O O In", "tags": "0110000011001011011111110101001001100110111010111110011011000011000001101222211212122212221112222212212111211111211122111211212112221111222121221111111111111111111111", "positions_angstrom": [[5.218, 5.362, 7.918], [0.749, 8.541, 12.82], [7.932, 3.869, 8.965], [4.324, 3.213, 6.029], [1.137, 1.319, 5.844], [6.629, 0.207, 6.047], [0.399, 10.289, 7.999], [4.559, 6.758, 7.359], [2.517, 3.103, 10.316], [1.066, 8.315, 15.519], [2.836, 3.386, 5.387], [2.194, 7.564, 6.575], [0.613, 8.554, 10.175], [7.838, 1.337, 8.164], [1.91, 2.155, 9.156], [8.459, 6.55, 9.39], [4.456, 1.588, 6.158], [8.79, 9.186, 9.2], [6.445, 7.987, 9.979], [5.95, 2.467, 11.719], [5.436, 5.529, 9.506], [4.004, 10.202, 9.206], [2.844, 0.835, 9.146], [6.111, 4.527, 13.87], [0.028, 6.51, 5.426], [10.22, 0.073, 11.586], [10.154, 7.907, 7.58], [10.357, 8.958, 11.591], [5.563, 3.87, 5.153], [4.366, 4.037, 7.451], [10.002, 1.532, 10.95], [4.326, 9.26, 6.206], [7.028, 4.199, 5.854], [9.039, 5.075, 9.023], [8.794, 8.293, 11.512], [3.38, 8.829, 8.571], [7.637, 2.713, 6.063], [4.609, 9.983, 10.675], [4.426, 2.872, 12.105], [1.472, 2.885, 6.123], [1.842, 0.468, 14.75], [6.224, 8.829, 12.64], [5.287, 10.033, 12.16], [0.607, 7.782, 6.256], [3.618, 6.106, 12.638], [0.201, 0.11, 6.377], [8.069, 7.976, 10.003], [6.883, 6.185, 11.732], [9.606, 3.624, 14.393], [6.117, 0.96, 12.261], [2.219, 2.488, 13.069], [1.792, 2.91, 7.715], [9.182, 0.542, 6.066], [5.759, 6.642, 10.666], [7.581, 2.368, 9.368], [9.522, 5.233, 7.476], [6.127, 2.49, 10.112], [0.422, 1.786, 9.674], [10.381, 8.952, 8.812], [7.81, 1.194, 6.562], [5.103, 0.162, 6.599], [3.623, 8.076, 7.145], [9.961, 4.638, 10.26], [8.461, 1.796, 10.598], [5.194, 0.178, 8.207], [0.514, 9.245, 5.542], [6.644, 5.122, 7.15], [0.252, 3.848, 5.65], [9.777, 5.136, 5.889], [2.867, 3.365, 11.854], [0.78, 2.662, 15.907], [8.309, 4.967, 5.167], [9.567, 0.521, 14.629], [6.301, 8.524, 21.772], [6.302, 5.804, 21.587], [2.804, 7.059, 23.169], [2.803, 5.805, 21.587], [6.431, 4.782, 17.342], [9.726, 9.181, 18.899], [6.299, 1.804, 23.161], [10.479, 7.23, 19.211], [4.549, 0.51, 23.525], [1.262, 4.696, 19.913], [8.05, 9.641, 22.058], [1.051, 4.396, 22.075], [2.798, 3.279, 21.779], [0.303, 1.909, 14.116], [8.047, 2.951, 23.595], [9.798, 1.804, 23.163], [9.8, 3.282, 21.782], [4.211, 8.855, 15.847], [3.031, 3.524, 19.258], [8.2, 6.362, 18.533], [8.05, 8.205, 23.591], [2.794, 0.555, 21.574], [9.805, 5.81, 21.594], [9.797, 0.557, 21.574], [2.803, 8.526, 21.771], [8.778, 8.479, 17.178], [1.048, 2.95, 23.596], [6.299, 0.553, 21.573], [9.031, 8.124, 14.468], [4.55, 4.394, 22.068], [2.728, 0.364, 19.514], [2.767, 7.047, 13.6], [6.365, 5.512, 19.212], [4.552, 8.207, 23.59], [7.639, 6.724, 16.633], [5.34, 3.079, 16.88], [9.925, 9.426, 15.725], [4.277, 1.768, 19.519], [10.184, 4.233, 17.678], [6.302, 7.057, 23.17], [1.163, 5.235, 15.32], [7.995, 4.425, 19.992], [2.885, 9.971, 17.777], [8.047, 0.509, 23.53], [4.554, 5.762, 23.542], [5.9, 7.215, 18.119], [3.863, 1.744, 16.204], [9.222, 5.768, 15.96], [4.552, 9.642, 22.054], [4.661, 4.566, 19.979], [2.627, 4.941, 12.073], [8.052, 5.762, 23.548], [1.776, 1.953, 18.807], [9.802, 8.528, 21.78], [6.718, 8.153, 15.324], [9.706, 5.262, 19.274], [6.301, 3.278, 21.776], [1.059, 5.763, 23.551], [2.797, 1.804, 23.162], [3.694, 3.962, 17.554], [6.19, 0.55, 19.316], [4.302, 8.469, 18.011], [5.668, 3.349, 14.883], [1.052, 9.644, 22.056], [1.046, 0.509, 23.531], [9.804, 7.06, 23.176], [7.596, 7.41, 13.3], [8.05, 4.396, 22.073], [4.556, 9.636, 19.823], [4.548, 2.951, 23.591], [1.056, 8.206, 23.59], [1.098, 9.576, 19.962], [3.202, 7.043, 18.599], [6.517, 1.985, 18.082], [7.998, 9.926, 19.757], [3.823, 1.54, 14.201], [5.935, 0.386, 14.908], [1.841, 6.916, 19.978], [7.043, 5.708, 14.472], [10.354, 4.38, 15.902], [9.166, 4.35, 12.179], [10.527, 10.348, 17.49], [0.403, 6.835, 14.141], [4.769, 5.282, 13.413], [3.965, 10.224, 13.136], [5.808, 9.556, 15.823], [1.848, 1.12, 16.806], [6.846, 3.608, 12.581], [9.359, 6.165, 12.938], [5.967, 9.902, 17.548], [4.332, 6.909, 11.407], [10.255, 2.546, 12.182], [2.581, 9.015, 14.244]]}, "run_times": ["melt and quench of 2 cells with the learned potential PET-MAD, 64 runs (166 atoms): 2,128 to 5,548 s each on 4 vCPUs (AMD EPYC, Intel Xeon).", "r²SCAN relaxation, 127 runs (166 atoms): 118 to 1,987 s each on 16 vCPUs (AMD EPYC, Intel Xeon).", "HSE06 single point, 4 runs (166 atoms): 522 to 996 s each on 16 vCPUs (AMD EPYC, Intel Xeon)."]}